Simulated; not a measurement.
{"formula": "CaPbGa4O8", "space_group": "Imm2", "property": "band gap", "method": {"name": "HSE06, without phonons or spin–orbit coupling, but for the values that name the coupling", "program": "dft", "known_error": "In our tests on 56 compounds of Tl, Pb or Bi, HSE06 without spin–orbit coupling missed the measured gap by 0.5 eV on average, and was usually too wide."}, "notes": ["The change that spin–orbit coupling makes to the gap is from HSE06 made self-consistent with it.", "In our tests on 16 gaps under 4 eV, HSE06 with the coupling was 0.2 eV narrower than measured on average, and it can be 1 eV narrower in an ionic crystal.", "Coordinates of k are in the reciprocal axes of the conventional cell."], "structure": {"cell": {"a": 8.076, "b": 9.166, "c": 5.16}, "sites": [["Ca", "2a", 0, 0, 0], ["Pb", "2b", 0, 0.5, 0.4796], ["Ga", "8e", 0.2121, 0.1674, 0.472], ["O", "4c", 0.3109, 0, 0.341], ["O", "4d", 0, 0.1688, 0.3453], ["O", "8e", 0.2054, 0.1639, 0.8281]], "relaxed_in": "r²SCAN", "starting_structure": "a calculated one, made by putting other elements into a structure from the Materials Project or the Crystallography Open Database and relaxing it with the learned potential PET-OMat"}, "values": {"band_gap_eV": 4.8, "gap_type": "direct", "valence_top_at": "zone-boundary point k = (0.5, 0.5, 0)", "conduction_bottom_at": "zone-boundary point k = (0.5, 0.5, 0)", "least_direct_gap_eV": 4.8, "band_gap_with_spin_orbit_eV": 4.4, "gap_type_with_spin_orbit": "indirect", "least_direct_gap_with_spin_orbit_eV": 4.46}, "ground_state": {"method": "r²SCAN", "program": "dft", "energy_above_hull_meV_per_atom": 19, "band_gap_eV": 3.93, "band_gap_with_spin_orbit_eV": 3.55, "magnetic_order": "none"}, "run_times": {"this_property": ["HSE06 single point with band energies, 2 runs (14 atoms, bands at 1 k-point): 11 s (24 k-points) and 23 s (32 k-points) on 16 vCPUs.", "HSE06+SOC single point with band energies (14 atoms, 24 k-points, bands at 1 k-point): 2.5 min on 16 vCPUs (Intel Xeon).", "Together these used 50 vCPU-minutes."]}}